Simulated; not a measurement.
{"formula": "CaZn2Al4", "space_group": "Cmmm", "property": "orbital make-up of the electronic states", "method": {"name": "r²SCAN, with Löwdin's projections of the states", "program": "our DFT code", "known_error": "In our tests on 61 crystals, our DFT code and VASP agreed within 0.05 eV on a centre and 1 point on a share nine times in ten, but another choice of orbitals often changes a share by 10 to 60% of itself, and typically moves a centre by 0.1 eV, or by 0.3 for an early metal's d and 0.7 for a metal's p."}, "notes": ["Our DFT code projects the states on free atoms' orbitals, made orthogonal by Löwdin's method, and our own script averages over energy, so counts and shares are approximate.", "A shell's centre is the mean energy of the middle 80% of its filled states, over all its element's atoms, and its marks are the means around their 10% and 90% points. Its count includes its share of the bonds, so a formally empty shell has one too.", "In our tests against measurement (in arXiv:1505.05245 and arXiv:2007.11150), r²SCAN put the d states of Zn and Cd 1.6 to 3.2 eV too high.", "Energies are from the Fermi level, and states are counted down to −17 eV. A shell may have gaps between its marks, so its centre is a mean and needn't be a level. Weight in a distant band can pull a mark far out, and the centre too.", "Densities of states are of both spins, and are converged to about 5%, except beside narrow peaks and in dips. Those at the Fermi level are averaged over about 0.1 eV, so beside a steep edge they take in its tail.", "The empty d shell of Ca is projected on for the shares, and not for the counts.", "The d shell of Ca is wide enough to take in part of the neighbours' states, so its weight at the Fermi level can be too high."], "caution": "Some of these results are doubtful; see the notes after them.", "structure": {"cell": {"a": 4.05, "b": 15.108, "c": 4.175}, "sites": [["Ca", "2a", 0, 0, 0], ["Zn", "4j", 0, 0.4188, 0.5], ["Al", "4i", 0, 0.314, 0], ["Al", "4j", 0, 0.1853, 0.5]], "relaxed_in": "r²SCAN", "starting_structure": "a calculated one from the Alexandria database"}, "values": {"filled_shells": {"Zn 3d": {"electrons_per_atom": 9.9, "centre_eV": -7.86, "lower_mark_eV": -8.2, "upper_mark_eV": -7.5}, "Al 3p": {"electrons_per_atom": 2.5, "centre_eV": -3.95, "lower_mark_eV": -8.4, "upper_mark_eV": -0.8}}, "states_at_the_fermi_level_per_eV_per_atom": 0.29, "mean_states_per_eV_per_atom_in_ranges_from_the_fermi_level": {"−1.5 to 0 eV": 0.31, "−0.3 to 0 eV": 0.3, "0 to 0.3 eV": 0.36, "0 to 1.5 eV": 0.43}, "shares_at_the_fermi_level_percent": {"Al 3p": 46, "Ca 3d": 13, "Zn 3d": 1, "the rest": 41}, "states_at_the_fermi_level_per_eV_per_atom_of_its_element": {"Ca 3d": 0.26, "Zn 3d": 0.008, "Al 3p": 0.24}}, "ground_state": {"method": "r²SCAN", "program": "our DFT code", "energy_above_hull_meV_per_atom": 44, "magnetic_order": "none"}, "notes_on_the_results": {"notes": ["Within 1.5 eV of the Fermi level the density of states, per eV and atom and averaged over about 0.1 eV, is highest (0.54) at +0.95 eV. Within 1.5 eV of the Fermi level it is lowest (0.28) at −0.10 eV.", "The rest of the states lies in shells that aren't named, such as most elements' outer s, or in no orbital, as between the atoms. At the Fermi level it is so large that the named shells are a poor description. Most metals' empty p shells aren't projected on, so their neighbours' counts and shares take in part of that weight."]}, "run_times": {"this_property": ["Our DFT code, r²SCAN single point with density of states, 2 runs (7 atoms, 9×9×9 k-mesh, 4,624-point k-mesh for the density of states): 16 to 19 s each on 16 vCPUs (AMD EPYC).", "Of these, the runs added for the analysis of the shells (methods run: r²SCAN) used 4.3 vCPU-minutes.", "Of these, the runs added for the analysis of the Fermi level (methods run: r²SCAN) used 5.1 vCPU-minutes.", "A calculation may also rest on runs that weren't added for it."]}}